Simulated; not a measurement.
{"formula": "AgPtO3", "space_group": "R-3", "property": "plasma frequency and Fermi velocity", "method": {"name": "r²SCAN", "program": "The DFT code and BoltzTraP2 26.3.1", "known_error": "In our tests on 28 metals, its plasma frequencies missed the measured ones by 13% in the median and were mostly too high, most of all in the magnets Fe and FeSn, at 1.7 and 2.6 times the measured."}, "notes": ["BoltzTraP2 interpolated the bands from 2091 irreducible k-points. The sums over the Fermi surface are at 300 K, without spin–orbit coupling. The plasma frequency is Drude's, unscreened. All electrons are taken to have one mean free path λ, which isn't calculated. Correlations that make electrons heavier are left out."], "caution": "The crystal's structure or ground state is in some doubt; see the notes after the results.", "structure": {"cell": {"a": 5.294, "c": 15.619}, "sites": [["Ag", "6c", 0, 0, 0.1365], ["Pt", "6c", 0, 0, 0.3364], ["O", "18f", 0.0091, 0.3793, 0.9296]], "relaxed_in": "r²SCAN", "starting_structure": "a calculated one, made by putting other elements into a structure from the Materials Project or the Crystallography Open Database and relaxing it with the learned potential PET-OMat"}, "values": {"plasma_frequency_eV": 1.75, "rms_fermi_velocity_1e5_m_per_s": 1.79, "resistivity_times_mean_free_path_1e-16_ohm_m2": 30.3, "lowest_plasma_frequency_eV": 1.34, "highest_plasma_frequency_eV": 1.92, "resistivity_times_mean_free_path_along_best_axis_1e-16_ohm_m2": 25.8, "resistivity_times_mean_free_path_along_worst_axis_1e-16_ohm_m2": 46.4}, "ground_state": {"method": "r²SCAN", "program": "dft", "energy_above_hull_meV_per_atom": 64, "magnetic_order": "none"}, "notes_on_the_results": {"notes": ["The plasma frequency is 1.92 eV in the ab plane and 1.34 along c, with a root mean square of 1.75. On their own k-mesh, these sums have 0.46 states per eV and atom at the Fermi level.", "The resistivity times λ is 25.8 × 10⁻¹⁶ Ω m² in the ab plane and 46.4 along c, with a harmonic mean of 30.3.", "The remaining notes are on the crystal's structure and ground state.", "The crystal lies 64 meV per atom above another structure of this formula, one from our own calculations in space group Cmmm."]}, "run_times": {"this_property": ["r²SCAN single point with band energies, 8 runs (10 atoms, 432 k-points): from 7 s (bands at 114 k-points) to 16 s (bands at 1,045 k-points) on 16 vCPUs (AMD EPYC), summing to 96 s.", "BoltzTraP2, band interpolation and Boltzmann transport, 4 runs (10 atoms, 4 bands): from 3 s (114 irreducible k-points) to 26 s (2,091 irreducible k-points) on 4 vCPUs (AMD EPYC), summing to 38 s.", "Together these used 28 vCPU-minutes."]}}